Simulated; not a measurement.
{"formula": "La5Sn4", "space_group": "C2/m", "property": "electric field gradients and quadrupole couplings", "method": {"name": "r²SCAN", "program": "dft", "known_error": "In our tests on 74 crystals, none a known magnet or with a U, 83 quadrupole couplings lay typically 10% from the measured ones, but small ones can be far off, and in four salts with nearly degenerate d orbitals Fe's Mössbauer splittings were mostly 1.6 to 3 times too large."}, "notes": ["The gradients are for atoms at rest. Vzz is the tensor's principal value of largest size. A coupling is the size of eQVzz/h, for the isotope's tabulated quadrupole moment Q (Stone, IAEA, INDC(NDS)-0833, 2021). A site's number counts its element's sites in the structure's order.", "Spin–orbit coupling is left out, which can move the gradients at and beside Sn. In our tests it moved some heavy elements' by next to nothing, and Bi's in Bi₂Se₃ by over half.", "The gradients are those of the magnetic state, whose order, uneven filling of the orbitals or slight distortion can give a site a gradient or an asymmetry that the structure's symmetry forbids. Where it makes a site's atoms differ, the largest is given. An NQR line leaves out the hyperfine field of that order, which would split it."], "caution": "Some of these results are doubtful; see the notes after them.", "values": {"sites": {"La1": {"Vzz_1e21_V_per_m2": 28.6, "asymmetry": 0.31, "Vzz_axis": "at 90° to its shortest bond (to Sn)", "isotope": "139La", "quadrupole_coupling_size_MHz": 143, "highest_NQR_line_MHz": 30.3}, "La2": {"Vzz_1e21_V_per_m2": -3.97, "asymmetry": 0.31, "Vzz_axis": "at 89° to its shortest bond (to Sn)", "isotope": "139La", "quadrupole_coupling_size_MHz": 19.8, "highest_NQR_line_MHz": 4.19}, "La3": {"Vzz_1e21_V_per_m2": -3.2, "asymmetry": 0.99, "isotope": "139La", "quadrupole_coupling_size_MHz": 15.9, "highest_NQR_line_MHz": 3.05}, "Sn1": {"Vzz_1e21_V_per_m2": -14.7, "asymmetry": 0.26}, "Sn2": {"Vzz_1e21_V_per_m2": 15.7, "asymmetry": 0.75}}}, "structure": {"cell": {"a": 11.969, "b": 4.854, "c": 11.142, "beta": 113.51}, "sites": [["La", "2a", 0, 0, 0], ["La", "4i", 0.0921, 0, 0.3901], ["La", "4i", 0.2507, 0, 0.8339], ["Sn", "4i", 0.3655, 0, 0.3878], ["Sn", "4i", 0.4492, 0, 0.1641]], "relaxed_in": "r²SCAN", "starting_structure": "a calculated one from the Alexandria database"}, "ground_state": {"method": "r²SCAN", "program": "dft", "energy_above_hull_meV_per_atom": 66, "magnetic_order": "ferromagnetic", "kind_of_order_is_decided_in_this_method": false}, "notes_on_the_results": {"notes": ["At Sn1 and Sn2, a coarser mesh of k-points may change the gradient by up to a quarter, or by 0.04 × 10²¹ V/m² where it is small.", "Where the asymmetry is near 1, Vzz's sign and axis say little.", "The remaining notes are on the crystal's structure and ground state.", "The crystal lies 66 meV per atom above another structure of this formula, a measured one (COD 1523631) in space group Pnma.", "The magnetic order is undecided, since the lowest states are too close to rank with confidence. DFT often gives a metal weak moments that the real one lacks, so this one's may not be real."]}, "run_times": {"this_property": ["r²SCAN single point with electric field gradients, 2 runs (9 atoms, spin-polarised): 2.9 min (675 k-points) and 4.5 min (1,512 k-points) on 16 vCPUs (Intel Xeon)."]}}